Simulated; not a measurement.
{"formula": "ZnFeSn2O6", "space_group": "P1", "property": "electronic permittivity and Born charges", "method": {"name": "HSE06 perturbation theory, with the ions held, on the structure from r²SCAN+U (U = 2.5 eV on Fe), in its magnetic order", "program": "dft", "known_error": "In our tests of HSE06 on 15 magnetic insulators, beside four in which it gave no value or didn't finish, the electronic permittivity was typically 6% from the measured one, and no crystal's mean error was much over 10%, except in two compounds of Eu, whose values were 20 and 51% too high."}, "notes": ["The indices and the reflectance, at normal incidence, hold well below the gap and above the vibrations, and the polarisability is by Clausius and Mossotti's relation. A single permittivity is a mean over directions, and the single index and the reflectance follow from the mean electronic permittivity. The principal indices are listed lowest first, and the birefringence is their spread.", "Tensors have x along a and y in the plane of a and b, and a Born tensor is that of the atom at its site's listed position, with a row for each direction of the field. An element's sites are numbered in the structure's order.", "The structure's stability wasn't tested in HSE06.", "The values leave out spin–orbit coupling.", "The remaining notes are on the crystal's structure and ground state.", "In our tests on oxides, the gap in r²SCAN with a U missed measured ones by 0.5 eV on average, and was about as often too wide as too narrow.", "r²SCAN+U can choose the wrong magnetic order, or give one to a crystal that really has none.", "With a U, an order of the d orbitals can distort a crystal far more than it really does."], "caution": "Some of these results are doubtful; see the notes after them.", "values": {"electronic_permittivity": 4.05, "refractive_index": 2.01, "principal_refractive_indices": [1.976, 2.026, 2.036], "birefringence": 0.061, "reflectance_below_the_gap": 0.113, "electronic_polarisability_Å3_per_formula_unit": 14.0, "electronic_permittivity_tensor": [[4.14, 0.02, 0.02], [0.02, 4.11, -0.01], [0.02, -0.01, 3.91]], "born_charges_e": [{"site": "Zn", "mean": 2.49, "tensor": [[2.49, 0.05, -0.01], [0, 2.44, 0], [-0.02, 0, 2.55]]}, {"site": "Fe", "mean": 2.43, "tensor": [[2.52, 0.11, -0.15], [-0.01, 2.25, 0.03], [-0.17, 0.03, 2.52]]}, {"site": "Sn1", "mean": 4.02, "tensor": [[4.17, 0.01, 0.01], [0.04, 4.22, 0.03], [0, 0.01, 3.67]]}, {"site": "Sn2", "mean": 4.03, "tensor": [[4.25, -0.03, -0.03], [0.01, 4.26, 0], [-0.01, 0.02, 3.58]]}, {"site": "O1", "mean": -2.2, "tensor": [[-2.15, -0.01, 0.42], [0, -2.42, 0.05], [0.53, 0.14, -2.02]]}, {"site": "O2", "mean": -2.13, "tensor": [[-2.03, 0.08, 0.33], [0.05, -2.36, 0.08], [0.43, 0.25, -2.0]]}, {"site": "O3", "mean": -2.19, "tensor": [[-2.34, 0.12, -0.03], [0.17, -2.09, -0.41], [0.07, -0.5, -2.15]]}, {"site": "O4", "mean": -2.14, "tensor": [[-2.29, -0.26, -0.2], [-0.2, -2.12, 0.3], [-0.39, 0.28, -2.0]]}, {"site": "O5", "mean": -2.14, "tensor": [[-2.28, -0.2, -0.26], [-0.19, -2.11, 0.29], [-0.41, 0.27, -2.03]]}, {"site": "O6", "mean": -2.18, "tensor": [[-2.34, 0.13, -0.09], [0.14, -2.07, -0.39], [-0.03, -0.49, -2.11]]}]}, "structure": {"cell": {"a": 5.286, "b": 5.332, "c": 5.591, "alpha": 91.9, "beta": 116.69, "gamma": 119.45}, "sites": [["Zn", "1a", 0, 0, 0], ["Fe", "1a", 0.4547, 0.7175, 0.178], ["Sn", "1a", 0.0335, 0.5078, 0.5464], ["Sn", "1a", 0.4326, 0.2068, 0.645], ["O", "1a", 0.2329, 0.797, 0.3567], ["O", "1a", 0.2347, 0.9177, 0.8388], ["O", "1a", 0.527, 0.601, 0.8465], ["O", "1a", 0.5495, 0.4022, 0.3572], ["O", "1a", 0.9176, 0.3042, 0.8366], ["O", "1a", 0.9525, 0.1221, 0.3519]], "relaxed_in": "r²SCAN+U (U = 2.5 eV on Fe)", "starting_structure": "a calculated one, made by putting other elements into a structure from the Materials Project or the Crystallography Open Database and relaxing it with the learned potential PET-OMat"}, "ground_state": {"method": "r²SCAN+U", "program": "dft", "energy_above_hull_meV_per_atom": 42, "magnetic_order": "antiferromagnetic", "kind_of_order_is_decided_in_this_method": false}, "notes_on_the_results": {"notes": ["Where the gap without exact exchange is narrow or closed, as it is here, HSE06's electronic permittivity can be far off.", "The remaining notes are on the crystal's structure and ground state.", "The crystal's relaxation began in space group R3 with 10 atoms in the primitive cell, and didn't keep that symmetry.", "The lowest calculated mixture of competing phases rests on the fitted energy of Fe, with which that metal's compounds are usually off by 0.1 eV for each of its atoms, and seldom by over 0.3. Alloys and other metal-rich compounds of Fe are left out in r²SCAN+U, and one of them might lower the mixture.", "The magnetic order is undecided, since the lowest states are too close to rank with confidence.", "The gap depends on the order: in r²SCAN+U and on the same k-points, another state, with a net moment of 4.0 μB per formula unit, has a gap that is 0.08 eV narrower."]}, "run_times": {"this_property": ["HSE06 single point (20 atoms, 32 k-points, spin-polarised): 11 min on 16 vCPUs (AMD EPYC).", "HSE06 DFPT permittivity and Born charges with their ground state (20 atoms, 32 k-points, spin-polarised): 56 min on 32 vCPUs (AMD EPYC).", "Together these used 33 vCPU-hours."]}}